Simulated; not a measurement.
{"formula": "Na2PdO3", "space_group": "C2/m", "property": "infrared spectrum", "method": {"name": "r²SCAN, from the harmonic vibrations at Γ and the Born charges", "program": "dft", "known_error": "In our tests of r²SCAN on 200 measured infrared and Raman lines of 41 crystals, half of the frequencies were within 1.6% and nine in ten within 7%, soft ones worst, but no intensity was compared with a measurement."}, "notes": ["By symmetry, the optical modes are 7Ag + 8Bg, seen in Raman spectra alone; and 7Au + 11Bu, seen in infrared spectra alone.", "Only a few kinds of bond are examined in naming a mode's motion, so it may also stretch others.", "The lines are at their harmonic, transverse frequencies. Stability away from Γ wasn't calculated. Intensities are areas, averaged over directions and for a mole of the formula as it's written. A relative one has the largest as 100, and is null where symmetry forbids the line. Brackets give the direction of the field that is absorbed. Only the main shares of the kinetic energy are given.", "The remaining notes are on the crystal's structure and ground state.", "In our tests on compounds of Rh, Ir, Pd, Pt or Au with oxygen or a halogen, the gap in r²SCAN was typically 30 to 50% narrower than HSE06's, which may itself be too wide."], "values": {"infrared_active_lines": 18, "strongest_line_cm-1": 490, "its_intensity_km_per_mol": 656, "total_intensity_km_per_mol": 2421, "highest_polar_longitudinal_frequency_cm-1": 599, "lines": [{"frequency_cm-1": 142, "symmetry": "Bu (⊥ b)", "relative_intensity": 9, "raman_active": false, "kinetic_energy": "Na 86%"}, {"frequency_cm-1": 173, "symmetry": "Au (∥ b)", "relative_intensity": 10, "raman_active": false, "kinetic_energy": "Na 85%"}, {"frequency_cm-1": 174, "symmetry": "Bu (⊥ b)", "relative_intensity": 13, "raman_active": false, "kinetic_energy": "Na 72%"}, {"frequency_cm-1": 184, "symmetry": "Bg", "relative_intensity": null, "raman_active": true, "kinetic_energy": "Na 96%"}, {"frequency_cm-1": 217, "symmetry": "Au (∥ b)", "relative_intensity": 0, "raman_active": false, "kinetic_energy": "Na 87%"}, {"frequency_cm-1": 222, "symmetry": "Bu (⊥ b)", "relative_intensity": 3, "raman_active": false, "kinetic_energy": "Na 85%"}, {"frequency_cm-1": 223, "symmetry": "Bg", "relative_intensity": null, "raman_active": true, "kinetic_energy": "Pd 56%, Na 34%"}, {"frequency_cm-1": 235, "symmetry": "Bg", "relative_intensity": null, "raman_active": true, "kinetic_energy": "Na 56%, Pd 33%"}, {"frequency_cm-1": 245, "symmetry": "Bu (⊥ b)", "relative_intensity": 3, "raman_active": false, "kinetic_energy": "Na 69%, O 24%"}, {"frequency_cm-1": 251, "symmetry": "Ag", "relative_intensity": null, "raman_active": true, "kinetic_energy": "Na 86%"}, {"frequency_cm-1": 281, "symmetry": "Bu (⊥ b)", "relative_intensity": 11, "raman_active": false, "kinetic_energy": "Na 92%"}, {"frequency_cm-1": 283, "symmetry": "Au (∥ b)", "relative_intensity": 7, "raman_active": false, "kinetic_energy": "Na 81%, O 16%"}, {"frequency_cm-1": 292, "symmetry": "Bg", "relative_intensity": null, "raman_active": true, "kinetic_energy": "Pd 87%"}, {"frequency_cm-1": 292, "symmetry": "Ag", "relative_intensity": null, "raman_active": true, "kinetic_energy": "Pd 83%"}, {"frequency_cm-1": 304, "symmetry": "Bu (⊥ b)", "relative_intensity": 9, "raman_active": false, "kinetic_energy": "Na 94%"}, {"frequency_cm-1": 387, "symmetry": "Bg", "relative_intensity": null, "raman_active": true, "kinetic_energy": "O 91%"}, {"frequency_cm-1": 387, "symmetry": "Ag", "relative_intensity": null, "raman_active": true, "kinetic_energy": "O 97%"}, {"frequency_cm-1": 401, "symmetry": "Bu (⊥ b)", "relative_intensity": 0, "raman_active": false, "kinetic_energy": "O 72%, Na 26%"}, {"frequency_cm-1": 431, "symmetry": "Au (∥ b)", "relative_intensity": 4, "raman_active": false, "kinetic_energy": "O 79%, Na 19%"}, {"frequency_cm-1": 436, "symmetry": "Bg", "relative_intensity": null, "raman_active": true, "kinetic_energy": "O 89%", "motion": "stretches Pd–O"}, {"frequency_cm-1": 437, "symmetry": "Ag", "relative_intensity": null, "raman_active": true, "kinetic_energy": "O 97%"}, {"frequency_cm-1": 441, "symmetry": "Bu (⊥ b)", "relative_intensity": 16, "raman_active": false, "kinetic_energy": "O 74%, Na 21%"}, {"frequency_cm-1": 482, "symmetry": "Bg", "relative_intensity": null, "raman_active": true, "kinetic_energy": "O 94%", "motion": "stretches Pd–O"}, {"frequency_cm-1": 483, "symmetry": "Ag", "relative_intensity": null, "raman_active": true, "kinetic_energy": "O 98%", "motion": "stretches Pd–O"}, {"frequency_cm-1": 487, "symmetry": "Au (∥ b)", "relative_intensity": 68, "raman_active": false, "kinetic_energy": "O 83%", "motion": "stretches Pd–O"}, {"frequency_cm-1": 490, "symmetry": "Bu (⊥ b)", "relative_intensity": 100, "raman_active": false, "kinetic_energy": "O 74%, Pd 19%", "motion": "stretches Pd–O"}, {"frequency_cm-1": 495, "symmetry": "Bg", "relative_intensity": null, "raman_active": true, "kinetic_energy": "O 95%", "motion": "stretches Pd–O"}, {"frequency_cm-1": 497, "symmetry": "Ag", "relative_intensity": null, "raman_active": true, "kinetic_energy": "O 93%", "motion": "stretches Pd–O"}, {"frequency_cm-1": 499, "symmetry": "Au (∥ b)", "relative_intensity": 56, "raman_active": false, "kinetic_energy": "O 90%", "motion": "stretches Pd–O"}, {"frequency_cm-1": 501, "symmetry": "Bu (⊥ b)", "relative_intensity": 17, "raman_active": false, "kinetic_energy": "O 96%", "motion": "stretches Pd–O"}, {"frequency_cm-1": 505, "symmetry": "Au (∥ b)", "relative_intensity": 2, "raman_active": false, "kinetic_energy": "O 99%", "motion": "stretches Pd–O"}, {"frequency_cm-1": 543, "symmetry": "Bu (⊥ b)", "relative_intensity": 41, "raman_active": false, "kinetic_energy": "O 72%, Pd 27%", "motion": "stretches Pd–O"}, {"frequency_cm-1": 554, "symmetry": "Ag", "relative_intensity": null, "raman_active": true, "kinetic_energy": "O 100%", "motion": "stretches Pd–O"}]}, "structure": {"cell": {"a": 5.374, "b": 9.307, "c": 5.589, "beta": 108.99}, "sites": [["Na", "2a", 0, 0, 0], ["Na", "2d", 0, 0.5, 0.5], ["Na", "4g", 0, 0.3411, 0], ["Pd", "4h", 0, 0.167, 0.5], ["O", "4i", 0.2089, 0, 0.7098], ["O", "8j", 0.2478, 0.1817, 0.2905]], "relaxed_in": "r²SCAN", "starting_structure": "a calculated one from the Open Quantum Materials Database"}, "ground_state": {"method": "r²SCAN", "program": "dft", "energy_above_hull_meV_per_atom": 0, "magnetic_order": "none"}, "notes_on_the_results": {"notes": ["The Born charges, as means over directions and each element's atoms, are 1.14 for Na, 2.62 for Pd and −1.63 for O. A line's dipole needn't follow from the mean Born charges, since their principal values run from 0.42 to 1.56 for Na, from 1.06 to 3.41 for Pd and from −2.54 to −0.56 for O."]}, "run_times": {"this_property": ["r²SCAN DFPT Γ-point phonons, permittivity and Born charges with their ground state (12 atoms, 5×5×5 k-mesh, further k-points of its own for the field's response): 27 s on 16 vCPUs (AMD EPYC)."]}}